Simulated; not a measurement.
{"formula": "Nb8Ni2PdSb4", "space_group": "I-42m", "property": "relaxed structure and formation energy", "method": {"name": "r²SCAN", "program": "dft", "known_error": "On compounds other than oxides and halides in our tests, it missed measured formation enthalpies by 0.06 eV per atom and volumes by 1.6% on average. Its competing phases and elements may have used any of our builds. Put on one zero, their energies agreed within 0.13 meV per atom in nine of ten, but about one magnetic run in fifty ended in another state."}, "notes": ["A learned potential took the relaxation's first steps, and DFT finished it. No distortion of lower symmetry was looked for, except any that an order of spins or orbitals brings, so the crystal may be unstable against one.", "The values with spin–orbit coupling rest on a further run, with no atom moved. All the others leave it out.", "The hull is built from a list of measured and predicted phases of these elements, in the same method. Most of those were relaxed by a learned potential and then loosely by DFT, which in a few left the potential's cell as it was.", "In our tests the cohesive energies of 22 transition metals missed by 0.4 eV per atom on average, and a compound carries its elements' errors in proportion.", "The states at the Fermi level are averaged over about 0.1 eV.", "Our list of phases has no other structure of this formula, so none was compared."], "values": {"formation_energy_eV_per_atom": -0.338, "energy_above_hull_meV_per_atom": 33, "cohesive_energy_eV_per_atom": 5.34, "band_gap_eV": 0.0, "states_at_fermi_level_per_eV_per_atom": 0.69, "unenhanced_sommerfeld_coefficient_mJ_per_K2_per_mol_of_atoms": 1.63, "density_g_per_cm3": 8.89, "volume_Å3_per_atom": 18.1, "magnetic_order": "none", "formation_energy_with_spin_orbit_eV_per_atom": -0.338, "band_gap_with_spin_orbit_eV": 0.0, "states_at_fermi_level_with_spin_orbit_per_eV_per_atom": 0.69, "dimensions_of_bonding": 3, "is_polar": false, "nearest_neighbours_Å": {"Ni–Ni": 2.45, "Nb–Ni": 2.61, "Pd–Sb": 2.63}, "neighbours": {"Nb": "2 Ni at 2.61 and 2.65 Å, 4 Sb at 2.86 to 3.05 Å and 7 Nb at 2.90 to 3.29 Å", "Ni": "2 Ni at 2.45 Å and 8 Nb (4 at 2.61 and 4 at 2.65 Å)", "Pd": "4 Sb at 2.63 Å [tetrahedron, angles 105 to 118°]", "Sb": "1 Pd at 2.63 Å and 8 Nb at 2.86 to 3.05 Å"}, "shortest_distances_of_other_pairs_Å": {"Nb–Pd": 3.42, "Sb–Sb": 3.83}, "lowest_mixture_of_other_formulas": [{"formula": "Nb3Sb", "space_group": "Pm-3n", "share_of_atoms": 0.563, "formation_energy_eV_per_atom": -0.364, "structure_is_from": "the Materials Project"}, {"formula": "Nb3Ni5Sb5", "space_group": "C2", "share_of_atoms": 0.328, "formation_energy_eV_per_atom": -0.367, "structure_is_from": "OQMD"}, {"formula": "NbPd2", "space_group": "Immm", "share_of_atoms": 0.1, "formation_energy_eV_per_atom": -0.436, "structure_is_from": "the Materials Project"}, {"formula": "NbNi3", "space_group": "Pmmn", "share_of_atoms": 0.01, "formation_energy_eV_per_atom": -0.281, "structure_is_from": "the Materials Project"}], "energy_above_that_mixture_meV_per_atom": 33}, "structure": {"cell": {"a": 10.529, "c": 4.898}, "sites": [["Nb", "16j", 0.0797, 0.2939, 0.2412], ["Ni", "4c", 0, 0.5, 0], ["Pd", "2a", 0, 0, 0], ["Sb", "8i", 0.1511, 0.1511, 0.7229]], "relaxed_in": "r²SCAN", "before_relaxation": {"source": "a calculated one, made by putting other elements into a structure from the Materials Project or the Crystallography Open Database and relaxing it with the learned potential PET-OMat", "space_group": "I-42m", "cell": {"a": 10.576, "c": 4.941}, "sites": [["Nb", "16j", 0.0807, 0.2949, 0.2407], ["Ni", "4c", 0, 0.5, 0], ["Pd", "2a", 0, 0, 0], ["Sb", "8i", 0.1509, 0.1509, 0.7212]]}}, "notes_on_the_results": {"notes": ["The formation energy is relative to bcc Nb, ferromagnetic fcc Ni, fcc Pd (ferromagnetic in r²SCAN, unlike the real metal; the moments lower that metal by about 10 meV per Pd atom) and rhombohedral Sb.", "No lower state came from starting with parallel or opposed spins."]}, "run_times": {"relaxation_and_ground_state": ["The learned potential PET-OMat, first guess at the structure, which DFT may not use (15 atoms): 12 s on 4 vCPUs (AMD EPYC).", "r²SCAN single point, 8 runs (15 atoms): from 21 s (192 k-points, light settings) to 5.4 min (160 k-points, spin-polarised, light settings) on 4 vCPUs, summing to 9.9 min.", "r²SCAN single point, 3 runs (30 atoms, spin-polarised, light settings): from 28 s (80 k-points) to 1.9 min (96 k-points) on 16 vCPUs (AMD EPYC), summing to 3.0 min.", "r²SCAN single point (30 atoms, 80 k-points, spin-polarised, light settings): 5 s on one H100 GPU.", "r²SCAN relaxation (15 atoms, 160 k-points, 4 steps): 92 s on 4 vCPUs (Intel Xeon).", "r²SCAN single point with band energies (15 atoms, 160 k-points, bands at 129 k-points): 95 s on 4 vCPUs (Intel Xeon 6975P-C).", "r²SCAN single point with density of states (15 atoms, 81 k-points, 648-point k-mesh for the density of states): 11 s on 16 vCPUs (Intel Xeon 6975P-C).", "r²SCAN+SOC single point with density of states (15 atoms, 81 k-points, 648-point k-mesh for the density of states): 5 s on one H100 GPU.", "Together these used 1.7 vCPU-hours and 10 s of an H100."]}}